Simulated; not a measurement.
{"formula": "CHKN2", "space_group": "P2_12_12_1", "property": "spin–orbit splittings at the band edges", "method": {"name": "r²SCAN with spin–orbit coupling", "program": "dft", "known_error": "In our tests on 11 semiconductors with no atom heavier than tellurium, r²SCAN's split-off energies were typically 5% under the measured ones (in Carrier and Wei, arXiv:cond-mat/0403409), while its gaps are usually too narrow, and its spin splittings have had only one test against measurement (Sakano et al., arXiv:1205.3005)."}, "notes": ["The bands, and so the gap, were made self-consistent with spin–orbit coupling, with no atom moved.", "The remaining notes are on the crystal's structure and ground state.", "The gap in r²SCAN+rVV10 is typically 20 to 30% too narrow, by our tests."], "structure": {"cell": {"a": 7.059, "b": 8.863, "c": 8.89}, "sites": [["K", "4a", 0.0087, 0.2463, 0.1452], ["K", "4a", 0.2384, 0.106, 0.5094], ["C", "4a", 0.0185, 0.2548, 0.8097], ["C", "4a", 0.2291, 0.4413, 0.4951], ["N", "4a", 0.114, 0.4335, 0.3972], ["N", "4a", 0.1152, 0.8499, 0.703], ["N", "4a", 0.1324, 0.1574, 0.8301], ["N", "4a", 0.1371, 0.5607, 0.0908], ["H", "4a", 0.0752, 0.9533, 0.7442], ["H", "4a", 0.1729, 0.5209, 0.1955]], "relaxed_in": "r²SCAN+rVV10", "starting_structure": "a measured one from the Crystallography Open Database"}, "values": {"r²SCAN_gap_without_the_coupling_eV": 4.5, "r²SCAN_gap_with_the_coupling_eV": 4.5, "valence_top_at": "Γ", "conduction_bottom_at": "Γ", "valence_spin_splitting_meV": 0, "valence_spin_splitting_coefficient_α_eV_Å": "under 0.05", "conduction_spin_splitting_meV": 0, "conduction_spin_splitting_coefficient_α_eV_Å": "under 0.05"}, "ground_state": {"method": "r²SCAN+rVV10", "program": "dft", "energy_above_hull_meV_per_atom": 21, "magnetic_order": "none"}, "notes_on_the_results": {"notes": ["Without the coupling, neither edge is a threefold level that lies clear of the other bands, so no split-off energy is given.", "Spins at the valence edge: the band's two branches lie within 1 meV of each other. Near Γ they have no splitting that is linear in k, or one with a coefficient under 0.05 eV Å.", "Spins at the conduction edge: the band's two branches lie within 1 meV of each other. Near Γ they have no splitting that is linear in k, or one with a coefficient under 0.05 eV Å."]}, "run_times": {"this_property": ["r²SCAN single point (40 atoms, 16 k-points): 22 s on 4 vCPUs (AMD EPYC).", "r²SCAN single point (40 atoms, 72 k-points): 19 s on 16 vCPUs (AMD EPYC).", "r²SCAN single point with band energies (40 atoms, 16 k-points, bands at 39 k-points): 23 s on 16 vCPUs (AMD EPYC).", "r²SCAN single point with band energies (40 atoms, 16 k-points, bands at 4 k-points): 24 s on 4 vCPUs (AMD EPYC).", "r²SCAN+SOC single point with band energies (40 atoms, 16 k-points, with a search for the band edges over many further k-points): 2.8 min on 16 vCPUs (AMD EPYC).", "Together these used 59 vCPU-minutes."]}}